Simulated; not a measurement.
{"formula": "La3AgSnS7", "space_group": "P6_3", "property": "surface energy and band edges", "of": {"face": "(1 0 -1 0)", "termination": "S, with S at 0.56 Å and La at 1.13 Å beneath it as cut"}, "method": {"name": "r²SCAN on a slab, with HSE06 for the band edges that are marked so", "program": "dft", "known_error": "In our tests on ten faces, ionisation energies were on average 0.4 eV off in HSE06 and 0.8 in r²SCAN, and up to 1.1 and 1.7 too low (MgO), and seven faces' affinities 0.3 and 0.4 eV off on average, and up to 0.9 and 1.2; the surface energy is untested."}, "notes": ["The band edges are the crystal's own, and leave out the face's states in the gap.", "The cut breaks 12.6 La–S (2.95 to 3.13 Å) bonds per nm², for the two new faces together.", "The slab is bare and stoichiometric. A learned potential (PET-OMat) chose its cut and starting positions, from which r²SCAN relaxed it, with its middle held. A reconstruction may have been missed.", "The values leave out spin–orbit coupling.", "The remaining notes are on the crystal's structure and ground state.", "r²SCAN puts Cu's and Ag's filled d levels too high, so such a compound's gap is typically 0.6 to 1.1 eV too narrow, and can close."], "structure": {"cell": {"a": 10.486, "c": 6.049}, "sites": [["Ag", "2a", 0, 0, 0], ["La", "6c", 0.1311, 0.359, 0.0654], ["Sn", "2b", "1/3", "2/3", 0.6435], ["S", "2b", "1/3", "2/3", 0.2541], ["S", "6c", 0.0953, 0.5788, 0.8108], ["S", "6c", 0.1003, 0.2664, 0.5392]], "relaxed_in": "r²SCAN", "starting_structure": "a calculated one from the Materials Project", "slab": {"atoms": 72, "thickness_A": 27.2, "surface_cell": {"a": 6.05, "b": 10.49, "gamma": 90.0}}}, "values": {"surface_energy_J_per_m2": 0.6, "ionisation_energy_eV": 5.96, "electron_affinity_eV": 3.56, "ionisation_energy_hse06_eV": 6.33, "electron_affinity_hse06_eV": 3.36, "gap_at_face_eV": 2.25, "filled_surface_states_above_valence_top_eV": 0.15, "tensile_surface_stress_averaged_over_directions_N_per_m": 0.9, "outer_atoms_move_out_from_slab_middle_A": {"S": -0.05}}, "ground_state": {"method": "r²SCAN", "program": "dft", "energy_above_hull_meV_per_atom": 0, "magnetic_order": "none"}, "notes_on_the_results": {"notes": ["Another cut of this face gives 0.67 J/m²."]}, "run_times": {"this_property": ["The learned potential PET-OMat, first guess at the structure, which DFT may not use (24 atoms): 8 s on 4 vCPUs (Intel Xeon).", "The learned potential PET-OMat, screening and relaxations of candidate slabs, 4 runs (at most 128 atoms): from 1.9 min (1 face) to 10 min (13 faces) on 16 vCPUs (AMD EPYC), summing to 17 min.", "r²SCAN relaxation in a fixed cell, 11 runs (cell with vacuum): from 17 s (48 atoms, 4 k-points, 6 steps) to 2.0 min (72 atoms, 3 k-points, 6 steps) on 16 vCPUs, summing to 9.9 min.", "r²SCAN single point, 24 runs: from 8 s (48 atoms, 4 k-points, cell with vacuum) to 6.3 min (96 atoms, 30 k-points, cell with vacuum) on 16 vCPUs, summing to 40 min.", "r²SCAN single point, 7 runs: from 28 s (24 atoms, 16 k-points) to 66 s (48 atoms, 2 k-points, cell with vacuum) on 4 vCPUs (Intel Xeon), summing to 6.3 min.", "r²SCAN single point (144 atoms, 18 k-points, cell with vacuum): 6.3 min on 32 vCPUs (Intel Xeon).", "r²SCAN single point with band energies, 5 runs (72 atoms, cell with vacuum): from 70 s to 5.2 min (both of those: 8 k-points, bands at 10 k-points) on 16 vCPUs, summing to 18 min.", "r²SCAN single point with band energies, 2 runs (24 atoms, bands at 1 k-point): 41 s (16 k-points) and 52 s (36 k-points) on 4 vCPUs (Intel Xeon).", "HSE06 single point with band energies (24 atoms, 36 k-points, bands at 5 k-points): 58 s on 32 vCPUs (AMD EPYC).", "HSE06 single point, 5 runs (48 atoms, cell with vacuum): from 87 s (2 k-points) to 2.9 min (4 k-points) on 16 vCPUs (Intel Xeon), summing to 11 min.", "Together these used 30 vCPU-hours.", "These runs were for 8 cuts of its faces together."]}}